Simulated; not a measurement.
{"molecule": "Ni(CO)3", "what": "The cross section and rate for the ionisation of tricarbonylnickel by electrons, with its polarisability, in the gas", "formula": "C3NiO3", "ligands": {"CO": "carbonyl"}, "about": "Each species is calculated as one molecule in vacuum, in its lowest form found. Molecules are chosen to fill series, and some have never been made.", "series": ["The ions of M(CO)3, in the gas", "The ions of Ni(CO)2L (L neutral), in the gas", "The ions of Ni(CO)ₙ, in the gas", "The ions of Ni(CO)₃₋ₙ(PF3)ₙ, in the gas"], "method": {"structure": "The lowest form found of the neutral, a singlet, from starts that the learned potential OrbMol-v2 proposed. It was relaxed in ωB97X-D3(BJ), in PySCF.", "cross_section": "The binary-encounter-Bethe (BEB) model of Kim and Rudd (Phys. Rev. A 50, 3954), a formula with no fitted constant, on the binding and kinetic energies of Hartree–Fock orbitals from PySCF 2.15.1. Those are in def2-TZVP. The level with the largest share (99%) of the orbital that ωB97X-D3(BJ)'s ion lacks is moved to ωB97M-V's vertical ionisation energy, as is any that lies above that, and the others keep Hartree–Fock's energies, which are often too deep. The rates depend strongly on those levels, so they're rougher than the peak. It's the total over all the ions that a collision gives, but leaves out excitation followed by autoionisation. Orbitals of like energies are listed together. Atoms beyond Ne have that basis uncontracted, and SBKJC core potentials, after Huo and Kim (Chem. Phys. Lett. 319, 576). Ionisation from those cores is left out.", "on_G₀W₀'s_levels": "The same sum, on ωB97X-D3(BJ)'s orbitals in that basis, with their binding energies from PySCF's G₀W₀ (density-fitted, by analytic continuation), and with no level moved. Each estimates a band of the photoelectron spectrum, without spin–orbit coupling, though beyond about 20 eV a real band often breaks up into satellites. Levels that DFT puts deeper than 40 eV only keep DFT's energies, and are marked so. A level's make-up is Löwdin's, in the free atoms' orbitals.", "dipole_and_polarisability": "ωB97M-V without its VV10 term, in PySCF, with all electrons in x2c-TZVPPall and diffuse functions. The polarisability is the electronic part alone, from the dipole in small static fields."}, "checks_against_measurements": ["On 1 measured peak cross section of a transition metal's compound, BEB on Hartree–Fock's levels is off by 0.30 Å² (2.0%), but that is too few to judge. BEB on G₀W₀'s levels is off by 9.7%.", "The rates, and the cross sections away from the peak, aren't checked.", "On 23 measured first photoelectron bands of transition metals' compounds (mostly closed shells), G₀W₀ is off by a mean of 0.25 eV (2.6%) and at most 0.7 eV, which passes the limit of 5% that was set beforehand. Their deeper levels aren't checked.", "On 16 measured polarisabilities (of hydrides, halides, three metallocenes and OsO4), ωB97M-V is off by a mean of 0.31 Å³ (3.6%), which passes the limit of 6% that was set beforehand, as do its trends. It had no case like this one, so this counts as unchecked."], "doubts": ["Some of these results are doubtful; see the notes after them."], "vertical_ionisation_energy_eV": {"ωB97M-V": 8.22, "PBE0-D3(BJ)": 8.37, "r²SCAN-D4": 8.94, "B2GP-PLYP-D3(BJ)": 9.98, "CCSD(T)": 8.73}, "Hartree–Fock_orbitals_[binding_eV,kinetic_eV,electrons]": [[9.8, 157.0, 4], [11.6, 205.9, 2, "moved to the ionisation energy"], [12.1, 212.4, 4], [17.1, 65.6, 4], [17.5, 55.3, 12], [18.6, 56.0, 2], [22.0, 70.1, 6], [41.3, 78.0, 6], [85.1, 125.5, 6], [131.0, 66.2, 2], [309.6, 436.2, 6], [562.2, 794.4, 6]], "BEB_cross_section_Å²": {"10 eV": 0.098, "12 eV": 0.365, "15 eV": 0.864, "20 eV": 2.1, "30 eV": 5.29, "50 eV": 8.71, "70 eV": 10.1, "100 eV": 10.8, "200 eV": 9.9, "500 eV": 6.67, "1000 eV": 4.31}, "its_peak": {"eV": 110, "Å²": 10.8}, "BEB_rate_coefficient_for_Maxwellian_electrons_m³_per_s": {"kT = 2 eV": {"value": 1.9e-16, "with_the_methods'_highest_and_lowest_ionisation_energies": [1.2e-16, 1.9e-16]}, "kT = 3 eV": {"value": 1.3e-15, "with_the_methods'_highest_and_lowest_ionisation_energies": [1e-15, 1.3e-15]}, "kT = 5 eV": {"value": 8.9e-15, "with_the_methods'_highest_and_lowest_ionisation_energies": [7.8e-15, 8.9e-15]}, "kT = 10 eV": {"value": 5.3e-14, "with_the_methods'_highest_and_lowest_ionisation_energies": [5e-14, 5.3e-14]}}, "on_G₀W₀'s_levels": {"G₀W₀_levels_[binding_eV,kinetic_eV,electrons,make-up]": [[8.3, 211.0, 2, "89% Ni 3d"], [8.5, 162.3, 4, "63% Ni 3d"], [8.7, 209.8, 4, "90% Ni 3d"], [15.0, 71.5, 4, "34% C 2s, 26% C 2p"], [16.2, 55.8, 12, "67% O 2p, 29% C 2p"], [16.4, 56.6, 2, "34% O 2p, 24% C 2p"], [19.2, 72.3, 4, "55% O 2p, 20% O 2s"], [19.4, 63.7, 2, "39% O 2p, 26% C 2s"], [35.2, 79.2, 6, "57% O 2s"], [73.4, 125.4, 6, "99% Ni 3p", "DFT's"], [114.3, 66.0, 2, "97% Ni 3s", "DFT's"], [283.1, 435.4, 6, "99% C 1s", "DFT's"], [525.5, 793.7, 6, "100% O 1s", "DFT's"]], "BEB_cross_section_Å²": {"10 eV": 0.354, "12 eV": 0.849, "15 eV": 1.51, "20 eV": 3.49, "30 eV": 7.27, "50 eV": 11.1, "70 eV": 12.5, "100 eV": 13.1, "200 eV": 11.8, "500 eV": 7.89, "1000 eV": 5.07}, "its_peak": {"eV": 104, "Å²": 13.1}, "BEB_rate_coefficient_for_Maxwellian_electrons_m³_per_s": {"kT = 2 eV": 4.1e-16, "kT = 3 eV": 2.6e-15, "kT = 5 eV": 1.5e-14, "kT = 10 eV": 7.5e-14}, "agreement": "Its first level, at 8.33 eV, is 1% above ωB97M-V's vertical ionisation energy without its spin–orbit shift. Its peak is 21% above that on Hartree–Fock's levels, and its rate at kT = 3 eV is 90% above theirs."}, "in_ωB97M-V": {"dipole_moment_D": 0.0, "mean_polarisability_Å³": 11.0}, "atoms_in_ωB97X-D3(BJ)_Å": "Ni 0.000 0.000 0.000; C 0.830 -1.055 -1.213; O 1.350 -1.718 -1.974; C 0.043 1.800 -0.185; O 0.071 2.928 -0.301; C -0.873 -0.747 1.398; O -1.420 -1.218 2.274", "notes_on_the_results": {"doubts": ["ωB97M-V is 0.51 eV from CCSD(T) for the vertical ionisation energy, so the main value is unsure.", "CCSD(T) is unsure, since its triples move it by 0.97 eV for the vertical ionisation energy.", "The double hybrid lies 1.03 eV outside the other functionals' range for the vertical ionisation energy. Either side may be wrong, as where one determinant describes a species badly."]}, "run_times": ["ωB97X-D3(BJ) relaxations of a neutral species, with its vibrations, and its single points in four functionals and with spin–orbit coupling, and its ions at that structure, its Hartree–Fock orbitals and its dipole in small fields, in PySCF (7 atoms): 522 s on 8 vCPUs (AMD EPYC).", "ωB97X-D3(BJ) single points of a neutral and its cation, with the neutral's Hartree–Fock orbitals and G0W0 levels, in PySCF (7 atoms): 122 s on 4 vCPUs (Intel Xeon)."]}